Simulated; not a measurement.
{"formula": "Au2Zn2Sn", "space_group": "I4/mmm", "property": "electric field gradients and quadrupole couplings", "method": {"name": "r²SCAN", "program": "dft", "known_error": "These runs use's own PAW data, which differ from the ground state's."}, "notes": ["The gradients are for atoms at rest. Vzz is the tensor's principal value of largest size. A coupling is the size of eQVzz/h, for the isotope's tabulated quadrupole moment Q (Stone, IAEA, INDC(NDS)-0833, 2021).", "Spin–orbit coupling is left out, which can move the gradients at and beside Au and Sn. In our tests it moved some heavy elements' by next to nothing, and Bi's in Bi₂Se₃ by over half."], "caution": "Some of these results are doubtful; see the notes after them.", "structure": {"cell": {"a": 3.795, "c": 13.003}, "sites": [["Au", "4e", 0, 0, 0.3906], ["Zn", "4d", 0, 0.5, 0.25], ["Sn", "2a", 0, 0, 0]], "relaxed_in": "r²SCAN", "starting_structure": "a calculated one from the Alexandria database"}, "values": {"sites": {"Au": {"Vzz_1e21_V_per_m2": -24.2, "asymmetry": 0.0, "Vzz_axis": "along c (towards a neighbouring Au)", "isotope": "197Au", "quadrupole_coupling_size_MHz": 319, "highest_NQR_line_MHz": 160}, "Zn": {"Vzz_1e21_V_per_m2": null}, "Sn": {"Vzz_1e21_V_per_m2": 2.96, "asymmetry": 0.0}}}, "ground_state": {"method": "r²SCAN", "program": "dft", "energy_above_hull_meV_per_atom": 59, "magnetic_order": "none"}, "notes_on_the_results": {"notes": ["In 10²¹ V/m², Vzz comes out as −0.29 (asymmetry 0.00) at Zn. That isn't given as a value, since it changes much with the k-points.", "By Löwdin's projections in the DFT code, Au's d orbitals hold 9.71 electrons, and dxy + dx²−y² − (dxz + dyz)/2 − dz² is +0.02, with z along the axis of Vzz. These counts move charge from anions to cations, so they compare only between sites with like neighbours, and to about 0.03 electron. A positive imbalance makes Vzz more positive, but uneven p orbitals, which aren't counted, often outweigh it.", "The gradient at Au is less sure than the known error says. Those of linear gold(I) were 11 to 38% too small, and those of square-planar gold(III) up to 1.9 mm/s off, most of all where the measured one is near zero.", "At Sn, a coarser mesh of k-points may change the gradient by up to a quarter, or by 0.04 × 10²¹ V/m² where it is small."]}, "run_times": {"this_property": ["r²SCAN single point with electric field gradients (5 atoms, 4,608 k-points): 46 s on 4 vCPUs (Intel Xeon).", "r²SCAN single point with electric field gradients on a coarser k-mesh as a check (5 atoms, 1,944 k-points): 19 s on 4 vCPUs (Intel Xeon).", "r²SCAN single point (5 atoms, 972 k-points): 12 s on 4 vCPUs (AMD EPYC).", "Together these used 5.1 vCPU-minutes."]}}